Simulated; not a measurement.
{"formula": "Y6Rh2Ga", "space_group": "Immm", "property": "relaxed structure and formation energy", "method": {"name": "r²SCAN", "program": "dft", "known_error": "On alloys and other crystals with few anions or none in our tests, it missed measured formation enthalpies by 0.05 eV per atom and volumes by 1.5% on average. Its competing phases and elements may have used any of our builds. Put on one zero, their energies agreed within 0.13 meV per atom in nine of ten, but about one magnetic run in fifty ended in another state."}, "notes": ["A learned potential took the relaxation's first steps, and DFT finished it. No distortion of lower symmetry was looked for, except any that an order of spins or orbitals brings, so the crystal may be unstable against one.", "The hull is built from a list of measured and predicted phases of these elements, in the same method. Most of those were relaxed by a learned potential and then loosely by DFT, which in a few left the potential's cell as it was.", "In our tests the cohesive energies of 22 transition metals missed by 0.4 eV per atom on average, and a compound carries its elements' errors in proportion.", "The states at the Fermi level are averaged over about 0.1 eV.", "A label such as Y1 counts that element's sites, in the structure's order.", "The formation energy is relative to hcp Y (ferromagnetic in r²SCAN, unlike the real metal; the moments lower that metal by about 40 meV per Y atom), fcc Rh and α-Ga.", "Our list of phases has no other structure of this formula, so none was compared."], "structure": {"cell": {"a": 9.353, "b": 9.64, "c": 10.166}, "sites": [["Y", "8l", 0, 0.3053, 0.2388], ["Y", "8m", 0.1915, 0, 0.17], ["Y", "8n", 0.2815, 0.3223, 0], ["Rh", "4g", 0, 0.1675, 0], ["Rh", "4i", 0, 0, 0.3701], ["Ga", "2b", 0, 0.5, 0.5], ["Ga", "2d", 0.5, 0, 0.5]], "relaxed_in": "r²SCAN", "before_relaxation": {"source": "a calculated one from the Alexandria database", "space_group": "Immm", "cell": {"a": 9.373, "b": 9.591, "c": 10.256}, "sites": [["Y", "8l", 0, 0.3051, 0.24], ["Y", "8m", 0.194, 0, 0.1698], ["Y", "8n", 0.2813, 0.3216, 0], ["Rh", "4g", 0, 0.1678, 0], ["Rh", "4i", 0, 0, 0.3687], ["Ga", "2b", 0, 0.5, 0.5], ["Ga", "2d", 0.5, 0, 0.5]]}}, "values": {"formation_energy_eV_per_atom": -0.612, "energy_above_hull_meV_per_atom": 21, "cohesive_energy_eV_per_atom": 4.88, "band_gap_eV": 0.0, "states_at_fermi_level_per_eV_per_atom": 0.69, "unenhanced_sommerfeld_coefficient_mJ_per_K2_per_mol_of_atoms": 1.63, "density_g_per_cm3": 5.86, "volume_Å3_per_atom": 25.46, "magnetic_order": "none", "dimensions_of_bonding": 3, "is_polar": false, "nearest_neighbours_Å": {"Rh–Rh": 2.64, "Y–Rh": 2.71, "Y–Ga": 3.07}, "neighbours": {"Y1": "2 Rh at 2.77 and 3.23 Å, 2 Ga at 3.07 and 3.25 Å and 8 Y at 3.52 to 3.58 Å", "Y2": "3 Rh (1 at 2.71 and 2 at 2.97 Å), 1 Ga at 3.36 Å and 10 Y at 3.46 to 3.78 Å", "Y3": "3 Rh (2 at 2.98 and 1 at 3.03 Å), 2 Ga at 3.14 and 3.72 Å and 9 Y at 3.43 to 3.78 Å", "Rh1": "8 Y (2 at 2.77, 4 at 2.97 and 2 at 3.03 Å), 1 Ga at 3.20 Å and 1 Rh at 3.23 Å", "Rh2": "1 Rh at 2.64 Å and 8 Y (2 at 2.71, 4 at 2.98 and 2 at 3.23 Å)", "Ga1": "12 Y (4 at 3.25, 4 at 3.36 and 4 at 3.72 Å) [icosahedron]", "Ga2": "8 Y (4 at 3.07 and 4 at 3.14 Å) and 2 Rh at 3.20 Å"}, "lowest_mixture_of_other_formulas": [{"formula": "Y7Rh3", "space_group": "Pnma", "share_of_atoms": 0.648, "formation_energy_eV_per_atom": -0.613, "structure_is_by_analogy": true}, {"formula": "Y3Ga2", "space_group": "I4/mcm", "share_of_atoms": 0.278, "formation_energy_eV_per_atom": -0.653, "structure_is_from": "the Materials Project"}, {"formula": "Y5Rh3", "space_group": "P4/ncc", "share_of_atoms": 0.074, "formation_energy_eV_per_atom": -0.737, "structure_is_by_analogy": true}], "energy_above_that_mixture_meV_per_atom": 21}, "notes_on_the_results": {"notes": ["The relaxed crystal is itself among the listed phases, one built by analogy with a form of Y₆Co₂Ga.", "No lower state came from starting with parallel or opposed spins."]}, "run_times": {"relaxation_and_ground_state": ["The learned potential PET-MAD, first guess at the structure, which DFT may not use (18 atoms): 10 s on 4 vCPUs (AMD EPYC).", "r²SCAN single point, 2 runs (18 atoms): 19 s (72 k-points, light settings) and 72 s (3×3×3 k-mesh, spin-polarised) on 4 vCPUs.", "r²SCAN single point, 9 runs (18 atoms): from 14 s to 66 s (both of those: 72 k-points, spin-polarised, light settings) on 16 vCPUs, summing to 4.2 min.", "r²SCAN relaxation (18 atoms, 96 k-points, 5 steps): 13 s on 16 vCPUs (AMD EPYC).", "r²SCAN single point with band energies (18 atoms, 96 k-points, bands at 107 k-points): 48 s on 16 vCPUs (Intel Xeon).", "Together these used 91 vCPU-minutes."]}}